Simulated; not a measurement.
{"formula": "EuNpP2", "space_group": "R-3m", "property": "electric field gradients and quadrupole couplings", "method": {"name": "r²SCAN", "program": "dft", "known_error": "In our tests on 74 crystals, none a known magnet or with a U, 83 quadrupole couplings lay typically 10% from the measured ones, but small ones can be far off, and in four salts with nearly degenerate d orbitals Fe's Mössbauer splittings were mostly 1.6 to 3 times too large."}, "notes": ["The gradients are for atoms at rest. Vzz is the tensor's principal value of largest size. A coupling is the size of eQVzz/h, for the isotope's tabulated quadrupole moment Q (Stone, IAEA, INDC(NDS)-0833, 2021).", "Spin–orbit coupling is left out, which can move the gradients at and beside Eu and Np. In our tests it moved some heavy elements' by next to nothing, and Bi's in Bi₂Se₃ by over half.", "We haven't compared a gradient at Eu with measurement, so the known error doesn't cover it.", "The gradients are those of the magnetic state, whose order, uneven filling of the orbitals or slight distortion can give a site a gradient or an asymmetry that the structure's symmetry forbids. Where it makes a site's atoms differ, the largest is given. An NQR line leaves out the hyperfine field of that order, which would split it.", "The remaining notes are on the crystal's structure and ground state.", "r²SCAN puts Eu's filled 4f levels too high, which narrows the gap of a compound of divalent Eu or closes it, and its volume can be 5% too small.", "A partly filled 5f shell has several states in r²SCAN, and a calculation can end in one that is up to 0.1 eV per atom above the lowest, with another gap and another ranking of the magnetic orders. In our tests, r²SCAN's volumes for metals with moments on uranium, plutonium or americium ran from 6% too small to 15% too large.", "The ground state's moments on neptunium are the spins alone, without the orbital moments that spin–orbit coupling brings. The real moments on neptunium, and their order, may be quite different, and in many such metals they vanish.", "DFT can miss strong correlation in the 5f bands of neptunium, so the real states at the Fermi level may be quite different.", "r²SCAN can give a metal moments that are too large, or that the real one lacks, and can choose the wrong order."], "caution": "Some of these results are doubtful; see the notes after them.", "values": {"sites": {"Eu": {"Vzz_1e21_V_per_m2": -2.1, "asymmetry": 0.0, "Vzz_axis": "along c", "isotope": "151Eu", "quadrupole_coupling_size_MHz": 45.8, "highest_NQR_line_MHz": 13.7}, "Np": {"Vzz_1e21_V_per_m2": null}, "P": {"Vzz_1e21_V_per_m2": -0.6, "asymmetry": 0.0}}}, "structure": {"cell": {"a": 4.094, "c": 20.455}, "sites": [["Eu", "3a", 0, 0, 0], ["Np", "3b", 0, 0, 0.5], ["P", "6c", 0, 0, 0.2442]], "relaxed_in": "r²SCAN", "starting_structure": "a guess, made by putting other elements into another crystal's structure, and relaxing or resizing it with learned potentials"}, "ground_state": {"method": "r²SCAN", "program": "dft", "energy_above_hull_meV_per_atom": 0, "magnetic_order": "ferromagnetic"}, "notes_on_the_results": {"notes": ["In 10²¹ V/m², Vzz comes out as +5.95 (asymmetry 0.00) at Np. That isn't given as a value, since the f shell may be partly filled, and this calculation can't be relied on for which of its orbitals are filled.", "At P, a coarser mesh of k-points may change the gradient by up to a quarter, or by 0.04 × 10²¹ V/m² where it is small."]}, "run_times": {"this_property": ["r²SCAN single point with electric field gradients, 2 runs (4 atoms, spin-polarised): 93 s (4,000 k-points) and 6.6 min (10,976 k-points) on 16 vCPUs (Intel Xeon)."]}}